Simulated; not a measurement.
{"formula": "Zn5Al", "space_group": "Cmmm", "property": "Bader charges", "method": {"name": "r²SCAN, with Bader's analysis of the density", "program": "our DFT code", "known_error": "In our tests on over 100 crystals, our DFT code's and VASP's mean charges of an element differed by 0.01 e in the median, and by about 0.3 e at most, in perchlorates, where our DFT code's match a calculation with all the electrons."}, "notes": ["Sites are numbered by element in the order of the structure's list, and are given only where an element's atoms differ by 0.05 e or more.", "A Bader charge is not an oxidation state: in a salt it's usually smaller, and in an alloy it also counts how the atoms share the space.", "Our own script averages the atoms' charges, and gives any maximum of the density on a bond between two like atoms of a non-metal or metalloid to those atoms.", "Electrons between the atoms, as in an electride, count as an atom's unless the density has a maximum there."], "structure": {"cell": {"a": 3.884, "b": 11.686, "c": 3.885}, "sites": [["Zn", "2a", 0, 0, 0], ["Zn", "4i", 0, 0.3325, 0], ["Zn", "4j", 0, 0.1675, 0.5], ["Al", "2c", 0.5, 0, 0.5]], "relaxed_in": "r²SCAN", "starting_structure": "a calculated one from the Alexandria database"}, "values": {"mean_charges_e": {"Zn": -0.15, "Al": 0.74}, "charges_of_unlike_sites_e": {"Zn1": -0.26, "Zn2": -0.12, "Zn3": -0.12}, "mean_basin_volumes_Å3": {"Zn": 15.1, "Al": 12.6}}, "ground_state": {"method": "r²SCAN", "program": "our DFT code", "energy_above_hull_meV_per_atom": 37, "magnetic_order": "none"}, "run_times": {"this_property": ["Our DFT code, r²SCAN single point with Bader charges (6 atoms, 972 k-points): 38 s on 4 vCPUs (Intel Xeon)."]}}